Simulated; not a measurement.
{"formula": "Ca12AuZn6", "space_group": "Im-3", "property": "Bader charges", "method": {"name": "r²SCAN, with Bader's analysis of the density", "program": "our DFT code", "known_error": "In our tests on over 100 crystals, our DFT code's and VASP's mean charges of an element differed by 0.01 e in the median, and by about 0.3 e at most, in perchlorates, where our DFT code's match a calculation with all the electrons."}, "notes": ["A Bader charge is not an oxidation state: in a salt it's usually smaller, and in an alloy it also counts how the atoms share the space.", "Our own script averages the atoms' charges, and gives any maximum of the density on a bond between two like atoms of a non-metal or metalloid to those atoms.", "The values leave out spin–orbit coupling."], "caution": "Some of these results are doubtful; see the notes after them.", "values": {"mean_charges_e": null}, "structure": {"cell": {"a": 10.394}, "sites": [["Ca", "24g", 0, 0.183, 0.2904], ["Au", "2a", 0, 0, 0], ["Zn", "12e", 0.1212, 0, 0.5]], "relaxed_in": "r²SCAN", "starting_structure": "a calculated one from the Alexandria database"}, "ground_state": {"method": "r²SCAN", "program": "our DFT code", "energy_above_hull_meV_per_atom": 72, "magnetic_order": "ferromagnetic", "kind_of_order_is_decided_in_this_method": false}, "notes_on_the_results": {"notes": ["A run for this analysis departs from the ground state's: a moment differs by 0.62 μB. So one of the two isn't converged, or they are in different states. For that reason its figures, which follow, don't count as the crystal's values.", "Bader charges, in e, as each element's mean: Ca +1.20, Au −3.53 and Zn −1.81.", "The atoms' regions have mean volumes, in Å³, of: Ca 19.0, Au 76.8 and Zn 42.8.", "The remaining notes are on the crystal's structure and ground state.", "The magnetic order is undecided, since no order with opposed spins was tried. DFT often gives a metal weak moments that the real one lacks, so this one's may not be real."]}, "run_times": {"this_property": ["Our DFT code, r²SCAN single point with Bader charges, 2 runs (19 atoms, 6×6×6 k-mesh, spin-polarised): 51 to 57 s each on 16 vCPUs (AMD EPYC)."]}}